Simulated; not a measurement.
{"formula": "BaCoN3", "space_group": "C2/m", "property": "surface energy and band edges", "of": {"face": "(0 1 0)", "termination": "BaCoN3, with BaCoN3 at 2.17 Å beneath it as cut"}, "method": {"name": "r²SCAN on a slab, with HSE06 for the band edges that are marked so", "program": "dft", "known_error": "Magnets with a gap are untested, and on ten faces of other crystals ionisation energies were on average 0.8 eV too low in r²SCAN and 0.4 eV off in HSE06, and up to 1.7 and 1.1 too low."}, "notes": ["The slab was started in the crystal's magnetic order, and no other was tried at the face.", "The band edges are the crystal's own, and leave out the face's states in the gap.", "The moments are sizes, for each element's outermost atoms, however deep those lie. Each is within a sphere whose radius is about 0.4 of its atom's shortest bond, so a change in that bond at the face changes the value by that alone.", "The cut breaks 9.2 Ba–N (2.76 to 2.99 Å) bonds per nm², for the two new faces together.", "The slab's atoms weren't shaken in DFT, so any distortion that orders the orbitals at the face may have been missed. In our tests with a U on six faces whose ions have a choice of orbitals, shaking lowered two surface energies, by 12 and 23%.", "The slab is bare and stoichiometric. A learned potential (PET-OMat) chose its cut and starting positions, from which r²SCAN relaxed it, with its middle held. A reconstruction may have been missed.", "The remaining notes are on the crystal's structure and ground state.", "r²SCAN can choose the wrong magnetic order, or give one to a crystal that really has none."], "caution": "Some of these results are doubtful; see the notes after them.", "structure": {"cell": {"a": 11.486, "b": 4.349, "c": 7.682, "beta": 100.87}, "sites": [["Ba", "4i", 0.1762, 0, 0.2788], ["Co", "4i", 0.4651, 0, 0.3585], ["N", "4i", 0.3541, 0, 0.993], ["N", "4i", 0.3803, 0, 0.533], ["N", "4i", 0.4032, 0, 0.1402]], "relaxed_in": "r²SCAN", "starting_structure": "a calculated one from the Open Quantum Materials Database", "slab": {"atoms": 160, "thickness_A": 17.4, "surface_cell": {"a": 7.68, "b": 22.81, "gamma": 81.6}}}, "values": {"surface_energy_J_per_m2": 0.47, "ionisation_energy_eV": 2.78, "electron_affinity_eV": 2.25, "ionisation_energy_hse06_eV": 3.18, "electron_affinity_hse06_eV": 1.18, "gap_at_face_eV": 0.38, "filled_surface_states_above_valence_top_eV": 0.15, "tensile_surface_stress_averaged_over_directions_N_per_m": -0.2, "outer_atoms_move_out_from_slab_middle_A": {"N": -0.11, "Ba": -0.18, "Co": -0.03}, "moment_within_spheres_of_topmost_atoms_μB": {"Co": 0.99}, "their_moment_within_spheres_in_the_crystal_μB": {"Co": 1.03}}, "ground_state": {"method": "r²SCAN", "program": "dft", "energy_above_hull_meV_per_atom": 0, "magnetic_order": "antiferromagnetic"}, "notes_on_the_results": {"notes": ["Another cut of this face, which the learned potential puts about as low or lower, wasn't calculated to the end or failed a check.", "The remaining notes are on the crystal's structure and ground state.", "Without a U, the gap in r²SCAN of a compound with moments on an open d shell can be several times too narrow."]}, "run_times": {"this_property": ["The learned potential PET-OMat, first guess at the structure, which DFT may not use (20 atoms): 10 s on 4 vCPUs (AMD EPYC).", "The learned potential PET-OMat, screening and relaxations of candidate slabs, 4 runs: from 7 s (at most 96 atoms) to 7.2 min (at most 96 atoms, 12 faces) on 16 vCPUs, summing to 13 min.", "r²SCAN relaxation in a fixed cell, 10 runs (spin-polarised, cell with vacuum): from 42 s (40 atoms, 12 k-points, 6 steps) to 9.8 min (100 atoms, 3 k-points, 12 steps) on 16 vCPUs, summing to 30 min.", "r²SCAN single point, 18 runs (spin-polarised): from 9 s (20 atoms, 100 k-points) to 12 min (160 atoms, 8 k-points, cell with vacuum) on 16 vCPUs, summing to 42 min.", "r²SCAN single point with band energies, 7 runs (spin-polarised): from 6 s (20 atoms, 24 k-points, bands at 1 k-point) to 17 min (160 atoms, 8 k-points, bands at 11 k-points, cell with vacuum) on 16 vCPUs (Intel Xeon), summing to 39 min.", "HSE06 single point with band energies (20 atoms, 24 k-points, bands at 5 k-points, spin-polarised): 27 s on 16 vCPUs (AMD EPYC).", "HSE06 single point, 5 runs (spin-polarised, cell with vacuum): from 90 s (40 atoms, 6 k-points) to 17 min (100 atoms, 3 k-points) on 16 vCPUs, summing to 37 min.", "Together these used 43 vCPU-hours.", "These runs were for 5 cuts of its faces together."]}}